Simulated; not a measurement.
{"formula": "Ca2MgAl2Si3O12", "space_group": "P1", "property": "Seebeck coefficient against doping and temperature", "of": {"carriers": "electrons"}, "method": {"name": "Boltzmann equation at a constant relaxation time, on HSE06's bands with spin–orbit coupling, as our own script fitted them to its levels and r²SCAN's", "program": "The DFT code and BoltzTraP2 26.3.1", "known_error": "In our only tests with gaps over 1 eV in r²SCAN, on three oxides and TiCoSb, whose gaps reach 2.2 eV, it fell short of all 14 measured coefficients, typically by a third."}, "notes": ["BoltzTraP2 interpolated the bands from 243 k-points that symmetry leaves distinct, and misses further points near the edges by about 1 meV.", "Each mass is that of one parabolic band with as many electrons and the same conductivity or Seebeck coefficient.", "The values without an axis are for grains of all orientations side by side. In so low a symmetry the axes are the conductivity's principal ones, which are found anew at each doping and temperature.", "While one sign of carrier conducts, the coefficient depends on how the relaxation time changes with energy, and not on its length. The second set of values has scattering in proportion to the density of states, which in doped crystals missed measurements by more, nearly always falling short, and sometimes had the wrong sign.", "The highest power factor is sought among the dopings of 10¹⁷ to 10²¹ per cm³ that give the coefficient the carriers' own sign, and leave the Fermi level within 0.5 eV of the gap.", "Doping only moves the Fermi level in the static crystal's bands, which is crude at 10²¹ per cm³. Phonon drag and polarons are left out, and whether the crystal can be so doped or so heated isn't calculated.", "The remaining notes are on the crystal's structure and ground state.", "The gap in r²SCAN is typically 20 to 30% too narrow, by our tests."], "caution": "Some of these results are doubtful; see the notes after them.", "values": {"net_doping_per_cm3": [1e+18, 1e+19, 1e+20, 1e+21], "seebeck_coefficient_microvolt_per_K": {"300 K": [-388, -198, -61, null], "600 K": [-478, -283, -113, null], "900 K": [-531, -335, -153, null]}, "seebeck_coefficient_with_scattering_by_density_of_states_microvolt_per_K": {"300 K": [-339, -156, -39, null], "600 K": [-429, -236, -78, null], "900 K": [-481, -286, -111, null]}, "seebeck_coefficient_by_axis_microvolt_per_K": {"best conducting": {"300 K": [-388, -198, -62, null], "600 K": [-478, -283, -114, null], "900 K": [-532, -336, -155, null]}, "second": {"300 K": [-388, -198, -61, null], "600 K": [-478, -283, -113, null], "900 K": [-531, -334, -153, null]}, "third": {"300 K": [-387, -198, -61, null], "600 K": [-478, -282, -112, null], "900 K": [-531, -334, -152, null]}}, "conductivity_over_relaxation_time_1e18_per_ohm_m_s": {"300 K": [0.063, 0.63, 6.0, null], "600 K": [0.061, 0.61, 5.9, null], "900 K": [0.06, 0.6, 5.8, null]}, "conductivity_over_relaxation_time_by_axis_1e18_per_ohm_m_s": {"best conducting": {"300 K": [0.067, 0.67, 6.4, null], "600 K": [0.066, 0.65, 6.3, null], "900 K": [0.064, 0.64, 6.2, null]}, "second": {"300 K": [0.062, 0.61, 5.8, null], "600 K": [0.06, 0.6, 5.7, null], "900 K": [0.058, 0.58, 5.6, null]}, "third": {"300 K": [0.06, 0.6, 5.7, null], "600 K": [0.059, 0.58, 5.6, null], "900 K": [0.057, 0.57, 5.5, null]}}, "fermi_level_above_the_conduction_band_bottom_eV": {"300 K": [-0.05, 0.02, 0.17, null], "600 K": [-0.16, -0.03, 0.16, null], "900 K": [-0.29, -0.1, 0.13, null]}, "conductivity_mass_in_electron_masses": {"300 K": [0.45, 0.45, 0.47, null], "600 K": [0.46, 0.46, 0.48, null], "900 K": [0.47, 0.47, 0.49, null]}, "seebeck_mass_in_electron_masses": {"300 K": [0.44, 0.44, 0.45, null], "600 K": [0.44, 0.44, 0.45, null], "900 K": [0.45, 0.45, 0.45, null]}, "highest_power_factor_over_relaxation_time_1e10_W_per_m_K2_s": {"300 K": 2.7, "600 K": 7.6, "900 K": 14}, "doping_at_that_power_factor_per_cm3": {"300 K": 3e+19, "600 K": 7e+19, "900 K": 1e+20}, "seebeck_coefficient_at_that_power_factor_microvolt_per_K": {"300 K": -130, "600 K": -132, "900 K": -135}, "gap_of_these_bands_eV": 6.9}, "structure": {"cell": {"a": 5.287, "b": 6.507, "c": 6.523, "alpha": 84.25, "beta": 78.28, "gamma": 77.63}, "sites": [["Ca", "1a", 0, 0, 0], ["Ca", "1a", 0.4962, 0.3882, 0.6091], ["Mg", "1a", 0.9878, 0.6062, 0.4006], ["Al", "1a", 0.4906, 0.7883, 0.2228], ["Al", "1a", 0.5245, 0.8859, 0.6958], ["Si", "1a", 0.0259, 0.0805, 0.5061], ["Si", "1a", 0.4719, 0.3141, 0.1176], ["Si", "1a", 0.966, 0.505, 0.9318], ["O", "1a", 0.0525, 0.5889, 0.6972], ["O", "1a", 0.1278, 0.8957, 0.338], ["O", "1a", 0.2364, 0.3334, 0.98], ["O", "1a", 0.2495, 0.0851, 0.6456], ["O", "1a", 0.3882, 0.4986, 0.2795], ["O", "1a", 0.4202, 0.8016, 0.954], ["O", "1a", 0.5587, 0.0734, 0.1989], ["O", "1a", 0.5956, 0.7224, 0.4879], ["O", "1a", 0.7389, 0.3598, 0.9456], ["O", "1a", 0.7718, 0.0322, 0.6831], ["O", "1a", 0.8635, 0.676, 0.1088], ["O", "1a", 0.9261, 0.3086, 0.4015]], "relaxed_in": "r²SCAN", "starting_structure": "a calculated one from the Alexandria database"}, "ground_state": {"method": "r²SCAN", "program": "dft", "energy_above_hull_meV_per_atom": 15, "magnetic_order": "none"}, "notes_on_the_results": {"notes": ["The bands are r²SCAN's, corrected by a fit to HSE06's own levels at 44 k-points. Near the edges the fit misses a point that is left out of it by about 1 meV, on average.", "The bands have a gap of 6.90 eV, against a gap of 5.86 eV in r²SCAN with spin–orbit coupling.", "Within 0.3 eV of their bottom, the conduction bands have minima at Γ (one valley).", "A null Seebeck coefficient at one doping is where the Fermi level would lie over 0.5 eV beyond the gap, which wasn't calculated.", "The remaining notes are on the crystal's structure and ground state.", "Another structure of this formula, one from the Materials Project in space group P-1, lies 10 meV per atom below the crystal."]}, "run_times": {"this_property": ["r²SCAN+SOC single point with band energies, 5 runs (20 atoms, 45 k-points): from 12 s (bands at 14 k-points) to 34 s (bands at 111 k-points) on 16 vCPUs (AMD EPYC), summing to 1.8 min.", "Gaussian-process model of a hybrid's correction to the bands, 3 runs: 2 s each on 4 vCPUs (Intel Xeon), summing to 6 s.", "HSE06+SOC single point with band energies, 2 runs (20 atoms, 24 k-points, light settings): 3.2 min (bands at 18 k-points) and 3.3 min (bands at 12 k-points) on 16 vCPUs (Intel Xeon).", "BoltzTraP2, band interpolation and Boltzmann transport (20 atoms, 22 bands, 243 irreducible k-points): 9 s on 4 vCPUs (Intel Xeon).", "BoltzTraP2, band interpolation and search for valleys (20 atoms, 22 bands, 243 irreducible k-points): 4 s on 4 vCPUs (Intel Xeon).", "Together these used 2.3 vCPU-hours."]}}